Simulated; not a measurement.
{"formula": "Sr2InSbO6", "space_group": "C2/m", "property": "refractive index and optical absorption", "method": {"name": "r²SCAN by independent particles, moved to HSE06's gap, without excitons, local fields, phonons or spin–orbit coupling", "program": "dft", "known_error": "In our tests on 54 crystals with direct gaps over 1.2 eV, it missed the refractive index measured below the gap by 3% on average, while Abbe numbers were about a quarter too high, and absorption near the edge was often only half the measured."}, "notes": ["If p, d or f levels of Sb form a band edge, spin–orbit coupling mixes them, which can brighten a weak or forbidden transition, though not one that parity forbids, and can shrink the spread between polarisations.", "The onsets share the error of HSE06's gap. In our tests on 31 oxides and halides of Zn, Cd, Ga, In, Ge, Sn or Sb, HSE06's gap was nearly always narrower than the measured one, by 0.55 eV on average.", "The remaining notes are on the crystal's structure and ground state.", "The gap in r²SCAN is typically 20 to 30% too narrow, by our tests."], "structure": {"cell": {"a": 9.905, "b": 5.73, "c": 5.787, "beta": 125.36}, "sites": [["Sr", "4i", 0.249, 0, 0.741], ["In", "2a", 0, 0, 0], ["Sb", "2d", 0, 0.5, 0.5], ["O", "4i", 0.2608, 0, 0.1845], ["O", "8j", 0.0422, 0.258, 0.3039]], "relaxed_in": "r²SCAN", "starting_structure": "a calculated one from the Alexandria database"}, "values": {"refractive_index_at_long_wavelengths": 1.92, "electronic_permittivity": 3.67, "refractive_index_at_589_nm": 1.95, "refractive_index_at_589_nm_by_polarisation": {"along b": 1.94, "perpendicular to the bc plane": 1.95, "along c": 1.97}, "birefringence_at_long_wavelengths": 0.021, "birefringence_at_589_nm": 0.022, "abbe_number": 33, "onset_of_direct_absorption_at_1_per_μm_eV": 4.08, "onset_above_band_gap_eV": 0.58, "onset_of_direct_absorption_at_10_per_μm_eV": 4.57, "direct_absorption_at_589_nm_per_μm": 0, "efficiency_of_an_ideal_solar_cell_0.5_μm_thick_by_direct_absorption_percent": 0.0}, "ground_state": {"method": "r²SCAN", "program": "dft", "energy_above_hull_meV_per_atom": 0, "magnetic_order": "none"}, "notes_on_the_results": {"notes": ["Every transition is moved up by 0.92 eV, which makes the least direct gap 3.54 eV, as in HSE06. The band gap in HSE06 is 3.50 eV, and without phonons nothing is absorbed between the two.", "The transition across r²SCAN's least direct gap, at Γ, is forbidden or nearly so: its Kane energy 2|p|²/m is under 0.01 eV. The first transition at that point whose mean Kane energy is 1 eV or more lies 0.54 eV higher.", "Direct absorption that is under 1 per μm, but can still matter in a thick piece, begins at the least direct gap of 3.54 eV.", "Some polarisation reaches 1 per μm at 4.05 eV, and at 4.17 eV all of them do, a spread of 0.13 eV. The first polarisation lies along b and the last at 7° from c, 90° apart.", "Up to 11 eV, the mean ε₂, smoothed by 0.1 eV, has a peak of 4.9 at 9.7 eV."]}, "run_times": {"this_property": ["HSE06 single point with band energies (10 atoms, 4×4×4 k-mesh, bands at 1 k-point): 11 s on 16 vCPUs (AMD EPYC).", "r²SCAN single point with independent-particle optics (10 atoms, 5×5×5 k-mesh, 82 bands, k·p interpolation between the k-points): 36 s on 4 vCPUs (AMD EPYC).", "r²SCAN single point with independent-particle optics (10 atoms, 5×5×5 k-mesh, 1 k-point for the optics, 27 empty bands): 13 s on 4 vCPUs (AMD EPYC).", "Together these used 6.2 vCPU-minutes."]}}